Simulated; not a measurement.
{"title": "Later ligand exchange, on amorphous InGaZnO₄ with 6.9 OH per nm²: first GaMe₃ binds at O–H and loses Me as CH₄; and in this step the grafted group loses Me as CH₄ to another O–H", "sort": "later ligand exchange", "process": "Steps of this sort occur in a precursor's half-cycle of atomic layer deposition. These molecules and this surface are one of many combinations that were calculated for comparison, and need not be a working process.", "equation": "O–H* + O–GaMe₂* → (O)₂GaMe* + CH₄", "notation": "A star marks what is bound to the surface. The atoms before a grafted atom count the surface's hydrogens that its ligands have taken, and it may be bonded to more. Me is methyl.", "surface": "amorphous InGaZnO₄ with 6.9 OH per nm², carrying the product of O–H* + GaMe₃ → O–GaMe₂* + CH₄. Its Ga atom is bonded to two O of the face's own", "molecules": ["GaMe₃, trimethylgallium (TMGa)", "CH₄, methane"], "series": [{"series": "on several surfaces: first GaMe₃ binds at X–H and loses Me as CH₄; and in this step the grafted group loses Me as CH₄ to another X–H", "what_changes": "the surface", "here": "amorphous InGaZnO₄ with 6.9 OH per nm²"}, {"series": "on amorphous InGaZnO₄ with 6.9 OH per nm²: first MMe₃ binds at O–H and loses Me as CH₄; and in this step the grafted group loses Me as CH₄ to another O–H", "what_changes": "the central atom M", "here": "Ga"}, {"series": "on amorphous InGaZnO₄ with 6.9 OH per nm²: first GaL₃ binds at O–H and loses L as HL; and in this step the grafted group loses L as HL to another O–H", "what_changes": "the ligand L", "here": "Me"}, {"series": "on amorphous InGaZnO₄ with 6.9 OH per nm²: GaMe₃ loses one Me after another, the first as it arrives from the gas", "what_changes": "the number of ligands already lost", "here": 1}], "method": {"slab": "The slab was cut from a glass that the learned potential PET-MAD-S 1.6 quenched from the melt, and that r²SCAN+rVV10 relaxed to zero stress. Its lower part is held, and carries three split water molecules. That potential placed the water, and annealed the slab, and r²SCAN+rVV10 then chose among several forms. This is one patch of 1.2 nm² of one glass, whose sites differ from each other and from other patches'. For this record DFT relaxed all but the 49 held atoms of the slab's 113 (Ga₁₃In₁₂Zn₁₂C₂H₁₉O₅₅), in a periodic cell of 10.83 by 10.76 Å at 88° (1.16 nm²) that is 27.5 Å high.", "dft": "Plane-wave PAW DFT in our DFT code, with a cutoff of 540 eV (around which the plane waves fade out), the Γ point alone, Gaussian smearing of 0.01 eV and a dipole correction. Each gas is one molecule in a box, at the same cutoff. Structures were converged on r²SCAN+rVV10's own forces, to 0.03 eV/Å unless a doubt says otherwise, by our optimiser, in which a learned potential only chooses the next point. Each energy is then a single point with a search for lower electronic states, magnetic ones included. The values in HSE06-D3(BJ), rev-vdW-DF2, RPBE and ωB97M-V are such single points on r²SCAN+rVV10's structures, and not those methods' own minima or saddles. RPBE has no dispersion term, so can put a state that dispersion binds, as it does a large adsorbed molecule, far too high.", "search": "Paths were searched with the potential PET-MAD (PET-MAD-S 1.6, learned from r²SCAN without spin), with D3(BJ) added. From 28 choices of reacting atoms it relaxed 204 poses with the bonds half made, tried to climb from 32 of them to saddles, and drove the bonds from 20 other starts, and found 46 paths, repeats included. The choices were of these sorts: at an OH bonded to one Ga and one In, with that group's own hydrogen; at an OH bonded to one Ga, with that group's own hydrogen; at an OH bonded to two Zn, with that group's own hydrogen; at an OH bonded to one In and one Zn, with that group's own hydrogen; at an OH bonded to one Ga and one In, with the proton of a neighbour, an OH bonded to two Zn; at an OH bonded to one In and one Zn, with the proton of a neighbour, an OH bonded to two Zn; at an OH bonded to two Zn, with the proton of a neighbour, an OH bonded to one In and one Zn; at an O atom bonded to three Ga, with the proton of a neighbour, an OH bonded to one Ga; and 4 more. A second learned potential made 180 further searches for saddles. The path that is given began as the second potential's proposal. 9 of the lowest paths were then tried in DFT. The record gives one that runs downhill from the gas if there is one, and otherwise the lowest, preferring those without side reactions. Each saddle has a negative curvature in DFT, and was followed down on both sides. A lower path, or another reaction altogether, may exist.", "zero_point_terms": "They are harmonic, from the vibrations of 15 atoms at and around the reacting bonds, with all the others held. Each is for r²SCAN+rVV10's own states, and needn't suit a method whose value is between others."}, "known_errors": ["This sort of step missed our check against measurements. Against 4 measured apparent activation energies, of silanes with silica's OH and of water with Al–CH₃, with zero-point terms added, r²SCAN+rVV10 was off by 0.27 eV on average (31% of their mean size), and too low in 2. On the same structures the error was 0.26 eV (30%) in HSE06-D3(BJ), 0.28 eV (33%) in rev-vdW-DF2, 0.48 eV (56%) in RPBE. Of 5 differences over 0.3 eV between those cases, r²SCAN+rVV10 had the right sign in 3, and was off by 0.45 eV (55%) on average. One reference was measured in supercritical CO₂, and one is our slope through two measured rates. No barrier of a metal precursor, or on a nitride, was checked. As a rough test of energies, one molecule's ligand exchanges in r²SCAN+rVV10 released this share of a whole cycle's measured heat, which includes the film's condensation: 72% for Al₂O₃.", "In 97 random steps of this kind, searched with one potential, a second search with twice the tries found a path more than 0.1 eV lower, or one with no barrier, in 16, where barriers averaged 0.9 eV. Three slower ones hadn't ended, and neither search can find a mechanism that wasn't among its routes.", "On our structures, mostly of non-metals, VASP's single points repeated 133 of r²SCAN+rVV10's barriers to 0.008 eV on average (1% of their mean size), and 159 reaction energies to 0.012 eV (1%). A finer k-mesh moved such values by under 0.01 eV on average (under 1%), and by 0.17 eV at most.", "Energies are electronic ones, extrapolated to no smearing, with no zero-point, thermal or entropy terms and no spin–orbit coupling. They hold for this slab and coverage, and the slab's size wasn't varied for this case."], "doubts": ["Some of these results are doubtful; see the notes after them."], "reacting_bonds": {"site_and_mechanism": "at an OH bonded to one In and one Zn, with that group's own hydrogen", "bonds_to_form": ["H100–C106", "Ga105–O99"], "bonds_to_break": ["O99–H100", "Ga105–C106"]}, "outcome": "5 saddles were found on the path.", "values": [{"quantity": "barrier", "definition": "The energy of saddle 2 less that of the surface before the step. It's the path's largest rise from a minimum to a later saddle. In HSE06-D3(BJ), rev-vdW-DF2, RPBE and ωB97M-V, another of the path's saddles or minima gives a larger value, which is the one given.", "eV": {"r²SCAN+rVV10": 1.32, "HSE06-D3(BJ)": 1.46, "rev-vdW-DF2": 1.41, "RPBE": 1.87, "ωB97M-V": 1.61}, "agreement": "The slab's 4 methods with dispersion span 0.29 eV, or 22% of r²SCAN+rVV10's value.", "zero_point_term_to_add_eV": {"r²SCAN+rVV10": -0.02}}, {"quantity": "reverse barrier", "definition": "The energy of saddle 2 less that of the path's end. It's the largest such rise on the way back from the path's end. In HSE06-D3(BJ), rev-vdW-DF2, RPBE and ωB97M-V, another of the path's saddles or minima gives a larger value, which is the one given.", "eV": {"r²SCAN+rVV10": 0.97, "HSE06-D3(BJ)": 1.04, "rev-vdW-DF2": 1.09, "RPBE": 1.43, "ωB97M-V": 1.09}, "agreement": "The slab's 4 methods with dispersion span 0.12 eV, or 12% of r²SCAN+rVV10's value.", "zero_point_term_to_add_eV": {"r²SCAN+rVV10": -0.04}}, {"quantity": "reaction energy", "definition": "The energy of the products apart less that of the surface before the step. It's negative where the step releases energy. The surface after was relaxed from this path's end, and may not be in its lowest form.", "eV": {"r²SCAN+rVV10": 0.55, "HSE06-D3(BJ)": 0.61, "rev-vdW-DF2": 0.43, "RPBE": 0.25, "ωB97M-V": 0.7}, "agreement": "The slab's 4 methods with dispersion agree on the sign, and span 0.27 eV, or 49% of r²SCAN+rVV10's value. RPBE, without dispersion, has the same sign as r²SCAN+rVV10.", "zero_point_term_to_add_eV": {"r²SCAN+rVV10": -0.02}}, {"quantity": "reaction energy to the lowest product found", "definition": "The same equation's energy, to the lowest product of a separate search over sites and conformers, which a learned potential proposed and DFT relaxed. No path to that product was calculated. This case's series take this value. Its route or site, before it relaxed: with the Ga set on two O of the face's, in a search over the places beside its anchor. In it O69 is bonded to Zn73, Ga84 and Ga81; O76 is bonded to Ga65, Ga105 and In63; Ga105 is bonded to O76, O82, C110 and O102.", "eV": {"r²SCAN+rVV10": -0.13, "HSE06-D3(BJ)": -0.1, "rev-vdW-DF2": -0.19, "RPBE": -0.39, "ωB97M-V": 0.01}, "agreement": "The slab's 4 methods with dispersion lie on both sides of zero, and span 0.20 eV, or 154% of r²SCAN+rVV10's value. RPBE, without dispersion, has the same sign as r²SCAN+rVV10."}, {"quantity": "reaction energy before anything leaves", "definition": "The energy of the path's end less that of the surface before the step.", "eV": {"r²SCAN+rVV10": 0.35, "HSE06-D3(BJ)": 0.42, "rev-vdW-DF2": 0.31, "RPBE": 0.44, "ωB97M-V": 0.51}, "agreement": "The slab's 4 methods with dispersion agree on the sign, and span 0.20 eV, or 57% of r²SCAN+rVV10's value. RPBE, without dispersion, has the same sign as r²SCAN+rVV10.", "zero_point_term_to_add_eV": {"r²SCAN+rVV10": 0.02}}, {"quantity": "desorption energy of what leaves", "definition": "The energy of the products apart less that of the path's end. It includes the surface's relaxation afterwards, and no barrier to it was searched for.", "eV": {"r²SCAN+rVV10": 0.2, "HSE06-D3(BJ)": 0.19, "rev-vdW-DF2": 0.12, "RPBE": -0.19, "ωB97M-V": 0.19}, "agreement": "The slab's 4 methods with dispersion agree on the sign, and span 0.08 eV, or 40% of r²SCAN+rVV10's value. RPBE, without dispersion, has the opposite sign to r²SCAN+rVV10.", "zero_point_term_to_add_eV": {"r²SCAN+rVV10": -0.04}}], "rate_constants": {"about": "log₁₀ of rates in s⁻¹ over one saddle at one site, by harmonic transition-state theory. Each takes its method's energies, and r²SCAN+rVV10's quantum vibrations of the atoms that the zero-point terms cover, with those under 50 cm⁻¹ raised to that. The spread is that of the methods with dispersion. It isn't the whole error, since tunnelling, other paths, anharmonic motion and the other atoms' entropy are left out. None is given where a barrier is too low for the theory, or from a molecule that the method binds by under 3kT. They haven't been checked against measurements, and aren't rates of growth or etching.", "tables": [{"of": "From the surface before the step over saddle 2. In HSE06-D3(BJ), rev-vdW-DF2, RPBE and ωB97M-V another saddle or minimum gives a larger rise, so there the step is probably slower.", "rates": [{"celsius": 100, "log10_per_second": {"r²SCAN+rVV10": -5.0, "HSE06-D3(BJ)": -5.8, "rev-vdW-DF2": -3.8, "RPBE": -4.9, "ωB97M-V": -5.2}, "spread_in_decades": 2.0}, {"celsius": 200, "log10_per_second": {"r²SCAN+rVV10": -1.2, "HSE06-D3(BJ)": -1.9, "rev-vdW-DF2": -0.3, "RPBE": -1.2, "ωB97M-V": -1.4}, "spread_in_decades": 1.6}, {"celsius": 300, "log10_per_second": {"r²SCAN+rVV10": 1.2, "HSE06-D3(BJ)": 0.7, "rev-vdW-DF2": 2.0, "RPBE": 1.3, "ωB97M-V": 1.1}, "spread_in_decades": 1.3}, {"celsius": 400, "log10_per_second": {"r²SCAN+rVV10": 2.9, "HSE06-D3(BJ)": 2.5, "rev-vdW-DF2": 3.6, "RPBE": 3.0, "ωB97M-V": 2.8}, "spread_in_decades": 1.1}]}, {"of": "Backwards from the path's end over saddle 2. The molecule can desorb instead, so this doesn't rank gases by how readily they react. In HSE06-D3(BJ), rev-vdW-DF2, RPBE and ωB97M-V another saddle or minimum gives a larger rise, so there the step is probably slower.", "rates": [{"celsius": 100, "log10_per_second": {"r²SCAN+rVV10": -0.1, "HSE06-D3(BJ)": 0.1, "rev-vdW-DF2": null, "RPBE": null, "ωB97M-V": 1.8}}, {"celsius": 200, "log10_per_second": {"r²SCAN+rVV10": 2.5, "HSE06-D3(BJ)": 2.7, "rev-vdW-DF2": null, "RPBE": null, "ωB97M-V": 4.1}}, {"celsius": 300, "log10_per_second": {"r²SCAN+rVV10": 4.3, "HSE06-D3(BJ)": null, "rev-vdW-DF2": null, "RPBE": null, "ωB97M-V": 5.6}}]}]}, "notes": ["Where two minima follow each other on the path, the saddle between them wasn't located. They can differ in conformation or in bonding."], "states": {"about": "All of these are r²SCAN+rVV10's, unless a key names another method. An atom's number is its place in the cell, and a bonded neighbour is any atom within about 1.3 times the sum of the covalent radii, which at a saddle can be a mere contact. Energies count from the surface before the step, with any arriving gas far away. An imaginary wavenumber is from DFT's curvature along a direction that the optimiser's model gave, so its size is a lower limit. Stiff vibrations are the harmonic ones above 1300 cm⁻¹, of the atoms around the reacting bonds alone. A slab's gap and edges are those of the whole thin slab at its k-points, surface states and underside included, so they aren't the material's own. Where a molecule has no bound empty level, its LUMO is a state of its box. The dipole is the whole cell's, and is positive where its positive end is on top.", "in_order": [{"state": "the surface before the step", "is": "a minimum", "energy_eV": 0.0, "lengths_Å": {"H100–C106": 4.78, "Ga105–O99": 5.24, "O99–H100": 0.97, "Ga105–C106": 1.96}, "bonded_neighbours_Å": {"O99": "H100 0.97, In63 2.11, Zn75 2.14", "H100": "O99 0.97", "Ga105": "O82 1.94, O69 2.01, C110 1.95, C106 1.96", "C106": "H107 1.09, H108 1.09, H109 1.09, Ga105 1.96"}, "bader_charges_e": {"O99": -1.25, "H100": 0.59, "Ga105": 1.54, "C106": -0.4}, "gap_eV": {"r²SCAN+rVV10": 1.89, "HSE06-D3(BJ)": 3.03}, "band_edges_from_the_vacuum_eV": {"r²SCAN+rVV10": {"highest_filled": -6.01, "lowest_empty": -4.12}, "HSE06-D3(BJ)": {"highest_filled": -6.84, "lowest_empty": -3.81}}, "dipole_e_Å": -0.42}, {"state": "the path's start", "is": "a minimum", "energy_eV": -0.01, "lengths_Å": {"H100–C106": 4.77, "Ga105–O99": 5.15, "O99–H100": 0.96, "Ga105–C106": 1.96}}, {"state": "saddle 1", "is": "a saddle", "energy_eV": 1.23, "lengths_Å": {"H100–C106": 3.71, "Ga105–O99": 4.21, "O99–H100": 0.96, "Ga105–C106": 2.49}, "angles_deg": {"O99–H100–C106": 162, "Ga105–C106–H100": 159, "H100–O99–Ga105": 169, "C106–Ga105–O99": 131}, "imaginary_wavenumber_per_cm": 90, "bonded_neighbours_Å": {"O99": "H100 0.96, In63 2.02", "H100": "O99 0.96", "Ga105": "O82 1.82, O69 1.86, C110 1.93, C106 2.49", "C106": "H108 1.09, H109 1.10, H107 1.10, Zn73 2.07, Ga105 2.49"}, "bader_charges_e": {"O99": -1.2, "H100": 0.53, "Ga105": 1.64, "C106": -0.47}, "gap_eV": {"r²SCAN+rVV10": 2.22, "HSE06-D3(BJ)": 3.34}, "dipole_e_Å": -0.27, "other_bonds_since_the_reactants": "Ga58–O67 and Zn73–C106 formed, and Ga51–O68, O67–Zn73 and Zn75–O99 parted"}, {"state": "intermediate 1", "is": "a minimum", "energy_eV": 1.14, "lengths_Å": {"H100–C106": 2.93, "Ga105–O99": 4.13, "O99–H100": 0.96, "Ga105–C106": 3.44}, "other_bonds_since_the_reactants": "Ga58–O67 and Zn73–C106 formed, and Ga51–O68, O67–Zn73 and Zn75–O99 parted"}, {"state": "saddle 2", "is": "a saddle", "energy_eV": 1.32, "lengths_Å": {"H100–C106": 3.79, "Ga105–O99": 2.82, "O99–H100": 0.96, "Ga105–C106": 3.61}, "angles_deg": {"O99–H100–C106": 134, "Ga105–C106–H100": 151, "H100–O99–Ga105": 140, "C106–Ga105–O99": 156}, "imaginary_wavenumber_per_cm": 83, "bonded_neighbours_Å": {"O99": "H100 0.96, In63 2.05", "H100": "O99 0.96", "Ga105": "O82 1.78, O69 1.89, C110 1.91", "C106": "H109 1.10, H108 1.10, H107 1.10, Zn73 1.98"}, "bader_charges_e": {"O99": -1.22, "H100": 0.55, "Ga105": 1.63, "C106": -0.35}, "gap_eV": {"r²SCAN+rVV10": 2.16, "HSE06-D3(BJ)": 3.11}, "dipole_e_Å": -0.14, "other_bonds_since_the_reactants": "Ga58–O67 and Zn73–C106 formed, and Ga51–O68, O67–Zn73 and Zn75–O99 parted"}, {"state": "intermediate 2", "is": "a minimum", "energy_eV": 0.98, "lengths_Å": {"H100–C106": 4.82, "Ga105–O99": 1.99, "O99–H100": 0.97, "Ga105–C106": 4.07}, "other_bonds_since_the_reactants": "Ga58–O67 and Zn73–C106 formed, and Ga51–O68, O67–Zn73 and Zn75–O99 parted"}, {"state": "saddle 3", "is": "a saddle", "energy_eV": 1.11, "lengths_Å": {"H100–C106": 4.13, "Ga105–O99": 1.94, "O99–H100": 0.99, "Ga105–C106": 4.97}, "angles_deg": {"O99–H100–C106": 87, "Ga105–C106–H100": 140, "H100–O99–Ga105": 120, "C106–Ga105–O99": 158}, "imaginary_wavenumber_per_cm": 55, "bonded_neighbours_Å": {"O99": "H100 0.99, Ga105 1.94, In63 2.20", "H100": "O99 0.99", "Ga105": "O82 1.82, O99 1.94, C110 1.92", "C106": "H107 1.09, H108 1.09, H109 1.10, Zn73 1.97"}, "bader_charges_e": {"O99": -1.28, "H100": 0.62, "Ga105": 1.63, "C106": -0.34}, "gap_eV": {"r²SCAN+rVV10": 2.03, "HSE06-D3(BJ)": 2.96}, "dipole_e_Å": -0.18, "other_bonds_since_the_reactants": "Ga58–O67 and Zn73–C106 formed, and Ga51–O68, O67–Zn73 and Zn75–O99 parted"}, {"state": "intermediate 3", "is": "a minimum", "energy_eV": 0.62, "lengths_Å": {"H100–C106": 3.63, "Ga105–O99": 1.9, "O99–H100": 1.0, "Ga105–C106": 5.39}, "other_bonds_since_the_reactants": "Ga58–O67, Zn73–C106 and O79–Ga105 formed, and Ga51–O68, O67–Zn73, O69–Ga105, Zn75–O99 and O79–Ga84 parted"}, {"state": "intermediate 4", "is": "a minimum", "energy_eV": 0.62, "lengths_Å": {"H100–C106": 3.64, "Ga105–O99": 1.9, "O99–H100": 1.0, "Ga105–C106": 5.4}, "other_bonds_since_the_reactants": "Ga58–O67, Zn73–C106 and O79–Ga105 formed, and Ga51–O68, O67–Zn73, O69–Ga105, Zn75–O99 and O79–Ga84 parted"}, {"state": "saddle 4", "is": "a saddle", "energy_eV": 0.8, "lengths_Å": {"H100–C106": 2.58, "Ga105–O99": 1.99, "O99–H100": 0.96, "Ga105–C106": 5.19}, "angles_deg": {"O99–H100–C106": 141, "Ga105–C106–H100": 3, "H100–O99–Ga105": 122, "C106–Ga105–O99": 19}, "imaginary_wavenumber_per_cm": 50, "bonded_neighbours_Å": {"O99": "H100 0.96, Ga105 1.99, In63 2.15", "H100": "O99 0.96", "Ga105": "O82 1.86, O99 1.99, O79 2.06, C110 1.93", "C106": "H107 1.09, H108 1.09, H109 1.09, Zn73 1.96"}, "bader_charges_e": {"O99": -1.24, "H100": 0.57, "Ga105": 1.69, "C106": -0.35}, "gap_eV": {"r²SCAN+rVV10": 2.03, "HSE06-D3(BJ)": 2.96}, "dipole_e_Å": -0.54, "other_bonds_since_the_reactants": "Ga58–O67, Zn73–C106 and O79–Ga105 formed, and Ga51–O68, O67–Zn73, O69–Ga105, Zn75–O99 and O79–Ga84 parted"}, {"state": "intermediate 5", "is": "a minimum", "energy_eV": 0.36, "lengths_Å": {"H100–C106": 2.25, "Ga105–O99": 1.9, "O99–H100": 0.97, "Ga105–C106": 4.68}, "other_bonds_since_the_reactants": "Ga58–O67, Zn73–C106 and O74–Ga105 formed, and Ga51–O68, O67–Zn73, O69–Ga105 and Zn75–O99 parted"}, {"state": "saddle 5", "is": "a saddle", "energy_eV": 1.31, "lengths_Å": {"H100–C106": 1.37, "Ga105–O99": 1.86, "O99–H100": 1.3, "Ga105–C106": 4.14}, "angles_deg": {"O99–H100–C106": 158, "Ga105–C106–H100": 20, "H100–O99–Ga105": 132, "C106–Ga105–O99": 27}, "imaginary_wavenumber_per_cm": 1282, "bonded_neighbours_Å": {"O99": "Ga105 1.86, In63 2.17", "H100": "C106 1.37", "Ga105": "O99 1.86, O82 1.90, O74 2.00, C110 1.94", "C106": "H108 1.09, H109 1.09, H107 1.11, H100 1.37, Zn73 2.19"}, "bader_charges_e": {"O99": -1.27, "H100": 0.45, "Ga105": 1.67, "C106": -0.43}, "gap_eV": {"r²SCAN+rVV10": 2.23, "HSE06-D3(BJ)": 3.18}, "dipole_e_Å": -0.37, "other_bonds_since_the_reactants": "Ga58–O67, Zn73–C106 and O74–Ga105 formed, and O67–Zn73, O69–Ga105 and Zn75–O99 parted"}, {"state": "the path's end", "is": "a minimum", "energy_eV": 0.35, "lengths_Å": {"H100–C106": 1.09, "Ga105–O99": 1.82, "O99–H100": 2.56, "Ga105–C106": 5.15}, "bonded_neighbours_Å": {"O99": "Ga105 1.82, In63 2.09", "H100": "C106 1.09", "Ga105": "O99 1.82, O82 1.90, O74 2.12, C110 1.93", "C106": "H108 1.09, H107 1.09, H109 1.09, H100 1.09"}, "bader_charges_e": {"O99": -1.27, "H100": 0.02, "Ga105": 1.64, "C106": -0.01}, "gap_eV": {"r²SCAN+rVV10": 1.91, "HSE06-D3(BJ)": 2.96}, "dipole_e_Å": -0.73, "other_bonds_since_the_reactants": "O74–Ga105 formed, and O69–Ga105 and Zn75–O99 parted"}, {"state": "the surface after the step", "is": "a minimum", "lengths_Å": {"Ga105–O99": 1.82}, "stiff_vibrations_per_cm": [1450, 1461, 3029, 3118, 3127], "bonded_neighbours_Å": {"O99": "Ga105 1.82, In63 2.08", "Ga105": "O99 1.82, O82 1.90, O74 2.12, C110 1.93"}, "bader_charges_e": {"O99": -1.27, "Ga105": 1.64}, "gap_eV": {"r²SCAN+rVV10": 1.85, "HSE06-D3(BJ)": 2.9}, "band_edges_from_the_vacuum_eV": {"r²SCAN+rVV10": {"highest_filled": -6.45, "lowest_empty": -4.61}, "HSE06-D3(BJ)": {"highest_filled": -7.24, "lowest_empty": -4.34}}, "dipole_e_Å": -0.77, "other_bonds_since_the_reactants": "O74–Ga105 formed, and O69–Ga105 and Zn75–O99 parted"}, {"state": "the leaving gas", "is": "a molecule of CH₄", "lengths_Å": {"H100–C106": 1.09}, "bonded_neighbours_Å": {"H100": "C106 1.09", "C106": "H108 1.09, H109 1.09, H107 1.09, H100 1.09"}, "bader_charges_e": {"H100": -0.01, "C106": 0.02}, "homo_lumo_gap_eV": {"r²SCAN+rVV10": 9.74, "HSE06-D3(BJ)": 10.18}}]}, "structures": {"about": "Positions in Å of the reacting groups and the atoms that hold them, with the vacuum along +z. The slab is periodic in its plane, so two bonded atoms may be printed a cell apart. The minima and saddles are r²SCAN+rVV10's.", "the path's start": "In63 1.47 2.65 16.13; O69 -0.54 6.66 17.02; Zn73 -0.89 -2.27 16.33; O74 -1.10 2.14 15.44; Zn75 1.58 -0.45 15.17; O79 -1.72 5.00 15.44; O82 0.86 4.37 17.09; O99 1.33 0.76 17.11; H100 1.93 0.63 17.85; Ga105 0.39 5.65 18.47; C106 1.68 -4.03 18.82; H107 2.39 -4.55 19.47; H108 1.43 -3.08 19.30; H109 2.18 -3.82 17.87; C110 -0.97 4.89 19.63", "saddle 1": "In63 1.52 2.97 16.33; O69 -0.95 6.88 16.87; Zn73 -0.40 -2.08 16.82; O74 -1.26 2.16 15.49; Zn75 1.44 -0.48 14.97; O79 -1.79 5.05 15.30; O82 0.82 4.91 17.04; O99 1.49 2.15 18.18; H100 1.63 1.20 18.14; Ga105 0.11 6.13 18.20; C106 1.03 -2.46 18.26; H107 1.78 -3.26 18.26; H108 0.67 -2.33 19.29; H109 1.63 -1.56 18.06; C110 -0.17 5.83 20.08", "saddle 2": "In63 1.48 3.03 16.27; O69 -0.76 6.83 16.96; Zn73 -0.48 -1.99 16.88; O74 -1.32 2.10 15.47; Zn75 1.41 -0.50 15.01; O79 -1.73 5.02 15.44; O82 1.25 5.16 16.82; O99 0.58 2.94 18.11; H100 0.08 2.13 18.26; Ga105 0.21 5.73 18.15; C106 0.92 -1.56 18.21; H107 1.65 -2.37 18.36; H108 0.45 -1.37 19.18; H109 1.50 -0.66 17.97; C110 0.05 5.81 20.05", "saddle 3": "In63 1.55 3.07 16.17; O69 -0.68 6.78 16.84; Zn73 -0.48 -2.09 16.95; O74 -1.41 2.01 15.49; Zn75 1.38 -0.51 15.03; O79 -1.70 4.90 15.62; O82 1.30 5.04 17.02; O99 -0.08 2.94 17.64; H100 -0.77 2.55 17.05; Ga105 -0.15 4.82 18.10; C106 0.81 -1.13 18.09; H107 1.65 -1.76 18.38; H108 0.30 -0.81 19.00; H109 1.22 -0.21 17.64; C110 -1.10 5.32 19.69", "saddle 4": "In63 1.58 2.87 16.19; O69 -0.49 6.94 16.22; Zn73 -0.36 -2.03 16.77; O74 -1.31 2.05 15.52; Zn75 1.48 -0.55 15.00; O79 -1.92 4.63 16.18; O82 0.73 4.50 17.25; O99 0.37 2.10 17.79; H100 0.05 1.19 17.74; Ga105 -0.87 3.65 17.66; C106 0.85 -1.23 18.09; H107 1.52 -2.02 18.46; H108 0.30 -0.85 18.95; H109 1.50 -0.43 17.74; C110 -2.15 3.59 19.11", "saddle 5": "In63 1.75 2.67 16.08; O69 -0.44 6.89 16.62; Zn73 -0.35 -2.01 16.72; O74 -1.33 2.15 15.61; Zn75 1.51 -0.56 14.90; O79 -1.70 5.01 15.49; O82 0.51 3.99 17.14; O99 0.67 1.28 17.35; H100 0.69 0.01 17.58; Ga105 -0.68 2.55 17.47; C106 0.99 -1.16 18.23; H107 1.07 -2.27 18.15; H108 0.51 -0.98 19.19; H109 2.05 -0.88 18.31; C110 -2.21 2.73 18.65", "the path's end": "In63 1.79 2.66 16.14; O69 -0.57 6.69 16.93; Zn73 -0.90 -2.27 16.36; O74 -1.26 2.18 15.57; Zn75 1.52 -0.56 14.96; O79 -1.73 5.03 15.39; O82 0.55 4.06 17.15; O99 0.76 1.37 17.42; H100 1.68 -0.83 18.36; Ga105 -0.59 2.58 17.54; C106 1.79 -1.80 18.86; H107 1.19 -2.56 18.35; H108 1.44 -1.71 19.88; H109 2.84 -2.10 18.86; C110 -2.21 2.79 18.58"}, "notes_on_the_results": {"doubts": ["By saddle 1, Ga58–O67 formed too. The equation doesn't show that, and the energies include it."]}, "run_times": ["search for the lowest product with the learned potential PET-MAD and D3(BJ), 2 runs (113 to 118 atoms): 554 to 619 s each on 16 vCPUs (AMD EPYC).", "first guesses at the step's saddles with the learned potential PET-MAD and D3(BJ), 2 runs (113 to 118 atoms): 468 to 628 s each on 16 vCPUs (AMD EPYC).", "relaxations with a learned potential, and not DFT, 2 runs (108 to 113 atoms): 24 to 43 s each on one shared H100.", "checks of the proposed structures with the learned potential PET-MAD and D3(BJ), 3 runs (113 to 118 atoms): 40 to 184 s each on 8 vCPUs (AMD EPYC, Intel Xeon).", "r²SCAN+rVV10 relaxation in our DFT code, with the learned potential PET-MAD choosing the steps, 14 runs (105 to 113 atoms): 41 to 137 s each on 16 vCPUs (AMD EPYC, Intel Xeon).", "r²SCAN+rVV10 single point in our DFT code, with a search for lower electronic states, 27 runs (105 to 113 atoms): 47 to 294 s each on 16 vCPUs (AMD EPYC, AMD EPYC 9R45, Intel Xeon).", "r²SCAN+rVV10 relaxation of a molecule in our DFT code, with the learned potential PET-MAD choosing the steps, 3 runs (5 to 13 atoms): 21 to 56 s each on 8 vCPUs (AMD EPYC, Intel Xeon).", "r²SCAN+rVV10 single point of a molecule in our DFT code, with a search for lower electronic states, 3 runs (5 to 13 atoms): 16 to 51 s each on 8 vCPUs (AMD EPYC, Intel Xeon).", "relaxations with the learned potential PET-MAD and D3(BJ), 2 runs (108 to 113 atoms): 91 to 230 s each on 16 vCPUs (AMD EPYC, Intel Xeon).", "search for the step's paths with the learned potential PET-MAD and D3(BJ) (113 atoms): 5,307 s on 16 vCPUs (AMD EPYC).", "searches for saddles and their ends with a learned potential, and not DFT, 3 runs (113 atoms): 36 to 551 s each on one shared H100.", "turning groups about their bonds, with no energies: 3 s on 4 vCPUs (AMD EPYC).", "r²SCAN+rVV10 search for saddles and their ends in our DFT code, with the learned potential PET-MAD choosing the steps (113 atoms): 7,476 s on 16 vCPUs (AMD EPYC).", "rev-vdW-DF2 single point in our DFT code, with a search for lower electronic states, 2 runs (108 to 113 atoms): 52 to 67 s each on 16 vCPUs (AMD EPYC).", "RPBE single point in our DFT code, with a search for lower electronic states, 2 runs (108 to 113 atoms): 71 to 138 s each on 16 vCPUs (Intel Xeon).", "HSE06-D3(BJ) single point in our DFT code, with a search for lower electronic states (108 atoms): 20 s on one H100.", "ωB97M-V single point in our DFT code, with a search for lower electronic states (108 atoms): 27 s on one H100.", "rev-vdW-DF2 single point of a molecule in our DFT code, with a search for lower electronic states (5 atoms): 39 s on 8 vCPUs (Intel Xeon).", "RPBE single point of a molecule in our DFT code, with a search for lower electronic states (5 atoms): 23 s on 8 vCPUs (Intel Xeon).", "HSE06-D3(BJ) single point of a molecule in our DFT code, with a search for lower electronic states (5 atoms): 41 s on 8 vCPUs (Intel Xeon).", "ωB97M-V single point of a molecule in our DFT code, with a search for lower electronic states (5 atoms): 111 s on 8 vCPUs (Intel Xeon).", "HSE06-D3(BJ) single point in our DFT code, with a search for lower electronic states (113 atoms): 378 s on 16 vCPUs (Intel Xeon).", "ωB97M-V single point in our DFT code, with a search for lower electronic states (113 atoms): 1,317 s on 16 vCPUs (Intel Xeon).", "rev-vdW-DF2 single points on 7 structures in our DFT code, with a search for lower electronic states (113 atoms): 556 s on 16 vCPUs (Intel Xeon Platinum 8375C).", "RPBE single points on 7 structures in our DFT code, with a search for lower electronic states (113 atoms): 486 s on 16 vCPUs (Intel Xeon).", "HSE06-D3(BJ) single points on 7 structures in our DFT code, with a search for lower electronic states (113 atoms): 102 s on one H100.", "ωB97M-V single points on 7 structures in our DFT code, with a search for lower electronic states (113 atoms): 186 s on one H100.", "r²SCAN+rVV10 force constants by finite differences in our DFT code, 8 runs (108 to 113 atoms): 769 to 2,084 s each on 16 vCPUs (AMD EPYC, Intel Xeon).", "r²SCAN+rVV10 force constants by finite differences in our DFT code (5 atoms): 233 s on 8 vCPUs (Intel Xeon)."]}